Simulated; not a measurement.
{"formula": "LaYSi", "space_group": "I4/mmm", "property": "optical response and colour of a metal", "method": {"name": "r²SCAN", "program": "dft", "known_error": "In our tests on 21 metals, its reflectance near 633 nm missed the measured one by 4 percentage points in the median, but by 19 to 28 in copper, TiN and AuAl₂, and in an earlier test by 38 in VN."}, "notes": ["The spectrum is that of independent particles, without local fields or spin–orbit coupling. The free electrons' damping isn't calculated, but taken as 0.1 eV. The transitions between bands are smeared by 0.1 eV, and their lifetimes, which would smooth peaks and dips, are left out.", "A reflectance is a flat surface's at normal incidence, and the colour is that of its mirror reflection in daylight. They and ε are means over polarisations. The film is free-standing and has that mean ε, and the sunlight is AM1.5G. The sphere is far smaller than the wavelength, and a value for a range is a mean over photon energy.", "These are the figures of the magnetic order that is given, and can change much with that order. The plasma energy and colour can be far off if the moments are false. r²SCAN misplaces the f levels of La, so the transitions from or to them are unreliable.", "The lowest plasmon is taken as the first energy at which ε₁ rises through zero with an ε₂ under 2, or under 5 if that zero is sharp. The strongest peak of energy loss can lie far higher. Over 8 eV ε₁ often grazes zero, so the plasmon can be many eV wide, and another zero could have counted. Its energy hasn't been tested against measurement.", "The remaining notes are on the crystal's structure and ground state.", "r²SCAN can give a metal moments that are too large, or that the real one lacks, and can choose the wrong order."], "values": {"unscreened_plasma_energy_of_free_electrons_eV": 2.3, "least_unscreened_plasma_energy_over_polarisations_eV": 1.24, "polarisation_of_plasmon_and_onset": "across c", "lowest_plasmon_eV": 13.04, "interband_onset_eV": null, "reflectance_percent": {"450 nm": 42, "550 nm": 48, "633 nm": 52, "650 nm": 52}, "permittivity_at_633_nm": {"ε1": 0.66, "ε2": 18}, "interband_ε2": {"0.5 eV": 19, "0.75 eV": 19, "1 eV": 21, "1.25 eV": 20, "1.5 eV": 22, "2 eV": 17, "3 eV": 11, "5 eV": 8.9}, "colour_CIELAB": {"L*": 75, "a*": 2, "b*": 6, "C*": 6}, "sunlight_absorbed_by_an_opaque_piece_percent": 51, "daylight_through_a_10_nm_film_percent": 31, "width_of_hyperbolic_range_eV": 0.0, "absorption_of_a_small_sphere_in_water_um2_per_um3": {"400 to 700 nm": 17, "700 to 1350 nm": 5.1}, "mean_interband_ε2_from_800_to_2500_nm": 20}, "structure": {"cell": {"a": 4.522, "c": 16.634}, "sites": [["La", "4e", 0, 0, 0.1812], ["Y", "4c", 0, 0.5, 0], ["Si", "4e", 0, 0, 0.3754]], "relaxed_in": "r²SCAN", "starting_structure": "a guess, made by putting other elements into another crystal's structure, and relaxing or resizing it with learned potentials"}, "ground_state": {"method": "r²SCAN", "program": "dft", "energy_above_hull_meV_per_atom": 35, "magnetic_order": "ferromagnetic"}, "notes_on_the_results": {"notes": ["The free electrons' plasma energy is 2.30 eV (2.7 across c and 1.2 along c). The plasmon is given for light polarised across c, where the crystal conducts best. That polarisation's ε₁ first rises through zero at 0.57 eV, but with an ε₂ of 19 that is too damped to count as a plasmon. The lowest zero that is sharp, or has little loss, is the plasmon at 13.04 eV.", "Up to 8 eV, the mean ε₂ of the transitions between bands has local peaks of 22 at 1.5 eV and 9.0 at 4.9 eV. For light polarised across c, the ε₂ of the transitions between bands is already over 1 at 0.3 eV, the lowest energy that is looked at, so no onset is given. A clear window, in which it stays under 1 just above the plasmon, is looked for only where the plasmon lies under 5 eV.", "At 633 nm, by axis, ε is 2.8 + 17i across c and −3.6 + 22i along c. Depending on the polarisation, it reflects 48% across c and 58% along c, a contrast of 10 points.", "The absorption of a small sphere of it in water has no strong, clear peak between 0.5 and 5 eV, but rises to 54 μm² per μm³ by 5 eV. The sphere's plasmon needs ε₁ near −3.5 and a small ε₂.", "From 5.06 eV to 6.32 eV, ε₁ is negative for one polarisation and positive for another, and that is the widest of several such stretches. But to count as hyperbolic it has to be larger in size than ε₂ in both, and no such range is 0.05 eV wide. Within that stretch it comes nearest at 5.55 eV, where ε is −2.2 + 7.8i across c and 1.5 + 5.5i along c."]}, "run_times": {"this_property": ["r²SCAN single point with independent-particle optics (6 atoms, 512 k-points, 109 bands, k·p interpolation between the k-points, spin-polarised): 86 s on 4 vCPUs (AMD EPYC)."]}}